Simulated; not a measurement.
{"material": "TiGa₃ on 3C-SiC(001)", "family": "contacts to silicon carbide", "design": {"semiconductor": "3C-SiC", "face": "(001)", "contact": "TiGa3"}, "name": "TiGa₃ on 3C-SiC(001)", "semiconductor": "3C-SiC", "semiconductor_face": "(001)", "contact": "TiGa3", "contact_structure": "relaxed from COD 1533859", "contact_space_group": "I4/mmm", "spin": "none, so any magnetic order is left out", "terminating_element": null, "segregated_element": null, "method": "Periodic cells of alternating semiconductor and contact, each with two interfaces and its own orientation of the contact, which takes the strain. The learned potential PET-MAD chose each cell's endings and arrangement. Our DFT code then relaxed all but the semiconductor's middle in r²SCAN (PAW, 480 eV). A barrier joins r²SCAN's Fermi level to the bulk's HSE06 band edges through the electrostatic potential in that middle, with spin–orbit coupling in the valence edge. It and the interface energy are means of the cell's two interfaces. The interface energy is against the bulk semiconductor and the strained contact, whose strain energy is the learned potential's, at the chemical potentials given, which are in the middle of any range that is left free, and against the pure element for any added atoms. That with no reservoir has each cell at the potentials that favour it least, of those that the two crystals allow. A relaxation has settled once its forces are under 0.12 eV/Å and the next step promises under 0.03 eV, or once they are under 0.35 eV/Å and two steps have gained under 0.03 eV.", "check_against_measurements": {"summary": "This method failed its comparison with measurements on such contacts. Against 8 published barriers of cleanly laid or reacted contacts on bare 6H-SiC, it was 0.39 eV off (root mean square), and 0.18 eV too high on average. Seven more, on oxygen-covered 3C-SiC, were 0.71 eV too low. Over all 15, the difference between two contacts was 0.51 eV off, which is worse than the 0.41 eV of predicting none, and had the right sign in only 12 of 23 pairs that differ by 0.2 eV or more. Most compounds, and interface energies, are unchecked. The calculated gaps are 0.11 to 0.14 eV under the measured ones in Hara's thesis (Kyoto University). So these values are this method's, and aren't known to be a real contact's.", "properties": {}}, "notes": ["with one cell, the barrier is that of the arrangement found, and another search could give a different one", "every interface is clean and at 0 K; the search lets the outer 3 to 4 Å of each crystal mix, which for a reactive metal can take up most or all of the contact, as that may be only 11 Å thick", "the search is short and can miss the lowest arrangement, and the barriers have no image lowering or band bending", "the k-mesh is shifted to leave out the zone's centre, so states at a band's very edge aren't sampled; a negative barrier means that the Fermi level lies in the band, and its size is rough", "VASP supplied the band edges' small steps from the k-mesh to the true extrema, and the spin–orbit shift"], "electron_barrier_eV": 0.3, "hole_barrier_eV": 1.92, "hse06_band_gap_eV": 2.22, "interface_energy_J_per_m2": 2.06, "interface_energy_with_no_reservoir_J_per_m2": 2.42, "values_are": "means over the cells", "cells_without_a_result": 0, "barrier_standard_error_eV": 0.27, "barrier_standard_error_is": "from the 0.27 eV by which such a contact's cells usually scatter", "chemical_potentials_against_the_elements_eV": {"Si": -0.36, "C": -0.36, "Ti": -0.8, "Ga": -0.27}, "cells": [{"contact_face": "(001)", "contact_strains_percent": [3.5, 3.5], "area_angstrom2": 75.8, "formula": "C88Ga53Si96Ti17", "electron_barrier_eV": 0.3, "hole_barrier_eV": 1.92, "interface_energy_J_per_m2": 2.06, "k_mesh": [4, 4, 1], "largest_force_eV_per_angstrom": 0.073, "relaxation_settled": true, "thickest_mixed_layer_angstrom": 0.0, "contact_atoms": 70, "contact_atoms_over_3.6_angstrom_from_the_semiconductors": 50, "structure_from_the_learned_potential": {"lattice_angstrom": [[6.157, 6.157, 0.0], [-6.157, 6.157, 0.0], [0.933, -3.398, 41.112]], "species": ["Ti", "Ti", "Ti", "Ti", "Ga", "Ga", "Ga", "Ga", "Ga", "Ti", "Ga", "Ga", "Ga", "Ga", "Ga", "Ga", "Ga", "Ga", "Ti", "Si", "Si", "Si", "Si", "Si", "Si", "Si", "Si", "C", "C", "C", "C", "C", "C", "C", "C", "Si", "Si", "Si", "Si", "Si", "Si", "Si", "Si", "C", "C", "C", "C", "C", "C", "C", "C", "Si", "Si", "Si", "Si", "Si", "Si", "Si", "Si", "C", "C", "C", "C", "C", "C", "C", "C", "Si", "Si", "Si", "Si", "Si", "Si", "Si", "Si", "C", "C", "C", "C", "C", "C", "C", "C", "Si", "Si", "Si", "Si", "Si", "Si", "Si", "Si", "C", "C", "C", "C", "C", "C", "C", "C", "Si", "Si", "Si", "Si", "Si", "Si", "Si", "Si", "C", "C", "C", "C", "C", "C", "C", "C", "Si", "Si", "Si", "Si", "Si", "Si", "Si", "Si", "C", "C", "C", "C", "C", "C", "C", "C", "Si", "Si", "Si", "Si", "Si", "Si", "Si", "Si", "C", "C", "C", "C", "C", "C", "C", "C", "Si", "Si", "Si", "Si", "Si", "Si", "Si", "Si", "C", "C", "C", "C", "C", "C", "C", "C", "Si", "Si", "Si", "Si", "Si", "Si", "Si", "Si", "C", "C", "C", "C", "C", "C", "C", "C", "Si", "Si", "Si", "Si", "Si", "Si", "Si", "Si", "C", "C", "C", "C", "C", "C", "C", "C", "Si", "Si", "Si", "Si", "Si", "Si", "Si", "Si", "Ti", "Ga", "Ga", "Ga", "Ga", "Ga", "Ga", "Ga", "Ga", "Ga", "Ga", "Ti", "Ti", "Ti", "Ga", "Ti", "Ti", "Ga", "Ga", "Ga", "Ga", "Ga", "Ga", "Ga", "Ga", "Ga", "Ga", "Ga", "Ga", "Ga", "Ga", "Ti", "Ti", "Ti", "Ti", "Ti", "Ga", "Ga", "Ga", "Ga", "Ga", "Ga", "Ga", "Ga", "Ga", "Ga", "Ga", "Ga", "Ga", "Ga", "Ga"], "cartesian_positions_angstrom": [[0.914, 2.63, -16.887], [2.16, 6.627, -16.884], [-2.625, 4.029, -16.872], [-0.456, 11.384, -16.873], [-4.043, 6.329, -16.769], [0.966, 9.09, -16.767], [-0.152, 5.18, -16.75], [3.226, 4.076, -16.744], [-1.54, 1.55, -16.626], [-1.542, 7.708, -16.748], [0.467, 6.979, -14.91], [-3.553, 8.433, -14.908], [0.235, 0.63, -14.835], [2.839, 8.624, -14.833], [-0.829, 9.745, -14.816], [-2.254, 5.664, -14.817], [-0.608, 3.365, -14.745], [3.68, 5.897, -14.741], [-1.543, 7.701, -13.33], [-3.389, 6.084, -12.51], [0.304, 9.321, -12.508], [2.71, 3.106, -12.505], [0.364, 6.143, -12.505], [0.29, 3.118, -12.487], [2.783, 6.129, -12.485], [-5.768, 6.231, -12.487], [2.686, 9.176, -12.486], [-3.054, 7.686, -11.465], [-0.028, 7.72, -11.464], [-3.091, 4.568, -11.456], [0.011, 10.839, -11.456], [3.054, 7.675, -11.434], [0.023, 1.573, -11.433], [0.022, 4.632, -11.424], [3.056, 4.616, -11.422], [-1.54, 4.614, -10.395], [4.618, 4.633, -10.394], [-1.54, 1.546, -10.387], [-1.54, 7.702, -10.334], [1.519, 7.699, -10.329], [-4.599, 7.707, -10.329], [1.539, 10.781, -10.323], [1.539, 4.624, -10.298], [-1.538, 3.082, -9.287], [4.614, 6.165, -9.288], [-1.547, 6.151, -9.282], [-1.535, 9.252, -9.281], [-4.609, 6.166, -9.253], [1.529, 9.239, -9.253], [1.549, 3.079, -9.24], [1.527, 6.169, -9.24], [-3.072, 3.082, -8.174], [6.148, 6.162, -8.175], [-0.008, 3.076, -8.17], [3.086, 6.167, -8.171], [-0.007, 9.241, -8.164], [-3.073, 6.16, -8.163], [-0.013, 6.157, -8.162], [-3.067, 9.244, -8.161], [-0.003, 10.781, -7.085], [-3.077, 4.619, -7.084], [3.081, 7.703, -7.084], [-0.005, 4.617, -7.082], [-0.005, 1.54, -7.084], [3.082, 4.627, -7.083], [-0.007, 7.7, -7.081], [-3.072, 7.701, -7.081], [1.539, 4.62, -5.991], [1.539, 7.699, -5.991], [1.539, 1.541, -5.992], [-4.618, 4.62, -5.992], [4.618, 4.623, -5.986], [-1.54, 1.541, -5.987], [-1.54, 4.617, -5.986], [-1.539, 7.699, -5.983], [-1.54, 3.079, -4.9], [-1.54, 6.158, -4.9], [-4.618, 6.159, -4.904], [1.539, 3.08, -4.904], [1.539, 6.159, -4.905], [1.539, 9.238, -4.904], [-1.54, 9.239, -4.9], [4.618, 6.16, -4.9], [0.0, 0.0, -3.81], [0.0, 3.079, -3.81], [-3.079, 3.079, -3.81], [-3.079, 6.157, -3.81], [3.079, 3.079, -3.81], [3.079, 6.157, -3.81], [0.0, 6.157, -3.81], [0.0, 9.236, -3.81], [0.0, 1.539, -2.721], [0.0, 4.618, -2.721], [-3.079, 4.618, -2.721], [-3.079, 7.696, -2.721], [3.079, 4.618, -2.721], [3.079, 7.696, -2.721], [0.0, 7.696, -2.721], [0.0, 10.775, -2.721], [1.539, 10.775, -1.633], [1.539, 1.539, -1.633], [4.618, 7.696, -1.633], [-1.539, 4.618, -1.633], [-1.539, 7.696, -1.633], [4.618, 4.618, -1.633], [1.539, 4.618, -1.633], [1.539, 7.696, -1.633], [-4.618, 6.157, -0.544], [1.539, 3.079, -0.544], [-1.539, 3.079, -0.544], [-1.539, 6.157, -0.544], [-1.539, 9.236, -0.544], [4.618, 6.157, -0.544], [1.539, 6.157, -0.544], [1.539, 9.236, -0.544], [-3.079, 3.079, 0.544], [-3.079, 6.157, 0.544], [0.0, 0.0, 0.544], [0.0, 3.079, 0.544], [0.0, 6.157, 0.544], [0.0, 9.236, 0.544], [3.079, 3.079, 0.544], [3.079, 6.157, 0.544], [-3.079, 4.618, 1.633], [-3.079, 7.696, 1.633], [0.0, 1.539, 1.633], [0.0, 4.618, 1.633], [0.0, 7.696, 1.633], [0.0, 10.775, 1.633], [3.079, 4.618, 1.633], [3.079, 7.696, 1.633], [4.618, 7.696, 2.721], [-1.539, 4.618, 2.721], [-4.618, 4.618, 2.721], [1.539, 1.539, 2.721], [1.539, 4.618, 2.721], [1.539, 7.696, 2.721], [-1.539, 7.696, 2.721], [4.618, 4.618, 2.721], [-1.539, 3.079, 3.81], [-1.539, 6.157, 3.81], [-4.618, 6.157, 3.81], [1.539, 3.079, 3.81], [1.539, 6.157, 3.81], [1.539, 9.236, 3.81], [-1.539, 9.236, 3.81], [4.618, 6.157, 3.81], [0.0, -0.002, 4.898], [-0.001, 3.077, 4.895], [-3.078, 3.077, 4.897], [-3.078, 6.154, 4.9], [3.079, 3.077, 4.894], [3.079, 6.156, 4.9], [0.0, 6.156, 4.898], [0.002, 9.234, 4.895], [-0.005, 1.54, 5.988], [0.004, 10.769, 5.989], [-3.08, 7.7, 5.99], [0.001, 7.697, 5.99], [-0.001, 4.614, 5.99], [3.079, 4.61, 5.99], [3.075, 7.698, 5.994], [-3.074, 4.612, 5.994], [1.533, 1.546, 7.069], [-1.533, 10.76, 7.07], [-1.537, 7.697, 7.072], [1.537, 4.609, 7.072], [-1.543, 1.541, 7.078], [1.544, 10.766, 7.078], [1.538, 7.698, 7.084], [-1.536, 4.608, 7.084], [-4.615, 6.166, 8.148], [4.615, 6.141, 8.149], [1.54, 6.141, 8.164], [-1.54, 6.164, 8.164], [1.526, 3.08, 8.186], [-1.525, 9.226, 8.185], [-1.534, 3.072, 8.19], [1.533, 9.234, 8.188], [6.157, 6.152, 9.218], [3.08, 3.073, 9.234], [3.084, 6.13, 9.24], [-3.085, 6.173, 9.24], [0.001, 6.15, 9.242], [-3.079, 3.073, 9.277], [0.008, 9.232, 9.309], [-0.006, 3.07, 9.31], [-3.11, 4.627, 10.319], [3.111, 7.676, 10.319], [-0.013, 10.793, 10.341], [0.013, 1.51, 10.343], [-3.061, 7.72, 10.372], [0.064, 7.682, 10.373], [3.06, 4.582, 10.373], [-0.064, 4.62, 10.376], [1.625, 7.312, 11.391], [-1.626, 4.987, 11.397], [4.641, 7.424, 11.4], [-4.642, 4.875, 11.401], [4.641, 5.001, 11.427], [-4.64, 7.298, 11.427], [-1.45, 7.366, 11.426], [1.448, 4.934, 11.433], [-3.076, 9.227, 12.152], [-1.228, 2.357, 13.597], [1.23, 9.935, 13.599], [-1.097, 8.594, 13.704], [1.102, 3.7, 13.704], [2.384, 7.412, 13.711], [-2.378, 4.885, 13.716], [-3.728, 7.288, 13.822], [3.737, 5.005, 13.824], [0.003, 12.302, 13.91], [0.004, 6.146, 13.924], [-3.072, 9.225, 15.692], [-0.589, 4.228, 15.735], [0.6, 8.065, 15.738], [-3.073, 3.07, 15.595], [-4.242, 5.542, 15.767], [4.25, 6.756, 15.766], [-1.808, 6.76, 15.892], [0.61, 1.802, 15.906], [1.823, 5.536, 15.894], [-0.595, 10.495, 15.91], [-3.672, 7.392, 17.924], [1.281, 9.846, 17.89], [0.008, 6.15, 17.937], [-1.256, 2.462, 17.886], [3.693, 4.917, 17.925], [-1.222, 8.624, 17.921], [-2.445, 4.9, 17.89], [2.465, 7.403, 17.893], [1.235, 3.682, 17.917], [-6.148, 6.152, 17.948], [1.851, 5.548, 20.019], [0.626, 1.852, 20.023], [-0.604, 10.464, 20.026], [-1.847, 6.767, 20.02], [-3.067, 3.069, 20.005], [-3.074, 9.244, 20.104], [-4.292, 5.532, 20.082], [0.619, 8.002, 20.084], [-0.609, 4.306, 20.083], [4.323, 6.778, 20.083], [1.236, 3.745, 22.189], [-6.121, 6.139, 22.157], [-1.244, 8.638, 22.162], [-2.446, 4.878, 22.186], [2.474, 7.391, 22.169], [3.717, 4.96, 22.16], [-3.683, 7.385, 22.176], [1.234, 9.819, 22.153], [-0.043, 6.157, 22.187], [-1.168, 2.465, 22.188]]}, "structure_relaxed_in_r2scan": {"lattice_angstrom": [[6.157, 6.157, 0.0], [-6.157, 6.157, 0.0], [0.932, -3.397, 41.178]], "species": ["Ti", "Ti", "Ti", "Ti", "Ga", "Ga", "Ga", "Ga", "Ga", "Ti", "Ga", "Ga", "Ga", "Ga", "Ga", "Ga", "Ga", "Ga", "Ti", "Si", "Si", "Si", "Si", "Si", "Si", "Si", "Si", "C", "C", "C", "C", "C", "C", "C", "C", "Si", "Si", "Si", "Si", "Si", "Si", "Si", "Si", "C", "C", "C", "C", "C", "C", "C", "C", "Si", "Si", "Si", "Si", "Si", "Si", "Si", "Si", "C", "C", "C", "C", "C", "C", "C", "C", "Si", "Si", "Si", "Si", "Si", "Si", "Si", "Si", "C", "C", "C", "C", "C", "C", "C", "C", "Si", "Si", "Si", "Si", "Si", "Si", "Si", "Si", "C", "C", "C", "C", "C", "C", "C", "C", "Si", "Si", "Si", "Si", "Si", "Si", "Si", "Si", "C", "C", "C", "C", "C", "C", "C", "C", "Si", "Si", "Si", "Si", "Si", "Si", "Si", "Si", "C", "C", "C", "C", "C", "C", "C", "C", "Si", "Si", "Si", "Si", "Si", "Si", "Si", "Si", "C", "C", "C", "C", "C", "C", "C", "C", "Si", "Si", "Si", "Si", "Si", "Si", "Si", "Si", "C", "C", "C", "C", "C", "C", "C", "C", "Si", "Si", "Si", "Si", "Si", "Si", "Si", "Si", "C", "C", "C", "C", "C", "C", "C", "C", "Si", "Si", "Si", "Si", "Si", "Si", "Si", "Si", "C", "C", "C", "C", "C", "C", "C", "C", "Si", "Si", "Si", "Si", "Si", "Si", "Si", "Si", "Ti", "Ga", "Ga", "Ga", "Ga", "Ga", "Ga", "Ga", "Ga", "Ga", "Ga", "Ti", "Ti", "Ti", "Ga", "Ti", "Ti", "Ga", "Ga", "Ga", "Ga", "Ga", "Ga", "Ga", "Ga", "Ga", "Ga", "Ga", "Ga", "Ga", "Ga", "Ti", "Ti", "Ti", "Ti", "Ti", "Ga", "Ga", "Ga", "Ga", "Ga", "Ga", "Ga", "Ga", "Ga", "Ga", "Ga", "Ga", "Ga", "Ga", "Ga"], "cartesian_positions_angstrom": [[0.942, 2.659, -16.946], [2.137, 6.588, -16.948], [-2.653, 4.029, -16.926], [-0.422, 11.374, -16.922], [-4.076, 6.328, -16.665], [0.997, 9.074, -16.661], [-0.173, 5.164, -16.719], [3.252, 4.082, -16.72], [-1.54, 1.545, -16.665], [-1.541, 7.699, -16.695], [0.51, 6.956, -14.908], [-3.586, 8.451, -14.908], [0.012, 0.371, -14.791], [3.068, 8.874, -14.79], [-0.814, 9.746, -14.823], [-2.272, 5.655, -14.824], [-0.362, 3.186, -14.787], [3.438, 6.047, -14.789], [-1.538, 7.699, -13.354], [-3.394, 6.074, -12.495], [0.316, 9.323, -12.494], [2.693, 3.089, -12.489], [0.383, 6.152, -12.489], [0.288, 3.121, -12.47], [2.788, 6.119, -12.471], [-5.77, 6.224, -12.474], [2.689, 9.174, -12.473], [-3.049, 7.68, -11.461], [-0.029, 7.718, -11.46], [-3.087, 4.563, -11.435], [0.008, 10.835, -11.435], [3.056, 7.665, -11.414], [0.022, 1.575, -11.413], [0.017, 4.642, -11.415], [3.061, 4.598, -11.416], [-1.54, 4.611, -10.387], [4.618, 4.628, -10.386], [-1.54, 1.541, -10.378], [-1.54, 7.698, -10.343], [1.527, 7.692, -10.324], [-4.606, 7.704, -10.324], [1.539, 10.777, -10.316], [1.539, 4.62, -10.296], [-1.536, 3.08, -9.276], [4.614, 6.16, -9.276], [-1.545, 6.152, -9.276], [-1.534, 9.244, -9.276], [-4.608, 6.163, -9.243], [1.529, 9.233, -9.243], [1.552, 3.076, -9.232], [1.526, 6.164, -9.232], [-3.07, 3.079, -8.173], [6.148, 6.159, -8.173], [-0.007, 3.073, -8.168], [3.086, 6.165, -8.168], [-0.008, 9.236, -8.163], [-3.071, 6.16, -8.163], [-0.014, 6.154, -8.161], [-3.064, 9.241, -8.161], [-0.003, 10.777, -7.08], [-3.076, 4.618, -7.08], [3.082, 7.701, -7.078], [-0.005, 4.614, -7.078], [-0.004, 1.537, -7.078], [3.084, 4.624, -7.077], [-0.008, 7.696, -7.075], [-3.07, 7.699, -7.075], [1.539, 4.618, -5.991], [1.539, 7.697, -5.991], [1.54, 1.54, -5.992], [-4.618, 4.619, -5.992], [4.619, 4.622, -5.985], [-1.54, 1.54, -5.986], [-1.54, 4.615, -5.986], [-1.539, 7.697, -5.981], [-1.539, 3.078, -4.897], [-1.539, 6.155, -4.897], [-4.618, 6.158, -4.901], [1.539, 3.079, -4.901], [1.539, 6.158, -4.901], [1.539, 9.236, -4.901], [-1.539, 9.238, -4.897], [4.618, 6.159, -4.897], [0.0, 0.0, -3.81], [0.0, 3.079, -3.81], [-3.079, 3.079, -3.81], [-3.079, 6.157, -3.81], [3.079, 3.079, -3.81], [3.079, 6.157, -3.81], [0.0, 6.157, -3.81], [0.0, 9.236, -3.81], [0.0, 1.539, -2.721], [0.0, 4.618, -2.721], [-3.079, 4.618, -2.721], [-3.079, 7.696, -2.721], [3.079, 4.618, -2.721], [3.079, 7.696, -2.721], [0.0, 7.696, -2.721], [0.0, 10.775, -2.721], [1.539, 10.775, -1.633], [1.539, 1.539, -1.633], [4.618, 7.696, -1.633], [-1.539, 4.618, -1.633], [-1.539, 7.696, -1.633], [4.618, 4.618, -1.633], [1.539, 4.618, -1.633], [1.539, 7.696, -1.633], [-4.618, 6.157, -0.544], [1.539, 3.079, -0.544], [-1.539, 3.079, -0.544], [-1.539, 6.157, -0.544], [-1.539, 9.236, -0.544], [4.618, 6.157, -0.544], [1.539, 6.157, -0.544], [1.539, 9.236, -0.544], [-3.079, 3.079, 0.544], [-3.079, 6.157, 0.544], [0.0, 0.0, 0.544], [0.0, 3.079, 0.544], [0.0, 6.157, 0.544], [0.0, 9.236, 0.544], [3.079, 3.079, 0.544], [3.079, 6.157, 0.544], [-3.079, 4.618, 1.633], [-3.079, 7.696, 1.633], [0.0, 1.539, 1.633], [0.0, 4.618, 1.633], [0.0, 7.696, 1.633], [0.0, 10.775, 1.633], [3.079, 4.618, 1.633], [3.079, 7.696, 1.633], [4.618, 7.696, 2.721], [-1.539, 4.618, 2.721], [-4.618, 4.618, 2.721], [1.539, 1.539, 2.721], [1.539, 4.618, 2.721], [1.539, 7.696, 2.721], [-1.539, 7.696, 2.721], [4.618, 4.618, 2.721], [-1.539, 3.079, 3.81], [-1.539, 6.157, 3.81], [-4.618, 6.157, 3.81], [1.539, 3.079, 3.81], [1.539, 6.157, 3.81], [1.539, 9.236, 3.81], [-1.539, 9.236, 3.81], [4.618, 6.157, 3.81], [0.0, -0.0, 4.899], [-0.002, 3.08, 4.896], [-3.078, 3.078, 4.897], [-3.078, 6.158, 4.901], [3.079, 3.078, 4.894], [3.078, 6.156, 4.901], [0.0, 6.157, 4.9], [0.002, 9.234, 4.896], [-0.004, 1.544, 5.985], [0.004, 10.77, 5.985], [-3.08, 7.704, 5.988], [-0.001, 7.698, 5.99], [0.001, 4.616, 5.988], [3.08, 4.61, 5.987], [3.075, 7.699, 5.989], [-3.074, 4.615, 5.989], [1.534, 1.551, 7.071], [-1.534, 10.762, 7.07], [-1.54, 7.704, 7.075], [1.54, 4.61, 7.074], [-1.543, 1.544, 7.075], [1.544, 10.77, 7.074], [1.536, 7.703, 7.082], [-1.536, 4.61, 7.082], [-4.615, 6.17, 8.141], [4.616, 6.142, 8.141], [1.542, 6.144, 8.158], [-1.541, 6.169, 8.157], [1.532, 3.083, 8.187], [-1.531, 9.231, 8.188], [-1.532, 3.074, 8.177], [1.533, 9.24, 8.177], [6.158, 6.156, 9.21], [3.078, 3.078, 9.249], [3.087, 6.146, 9.232], [-3.086, 6.167, 9.232], [0.001, 6.156, 9.236], [-3.078, 3.078, 9.26], [0.008, 9.24, 9.302], [-0.006, 3.072, 9.302], [-3.118, 4.626, 10.295], [3.12, 7.686, 10.295], [-0.024, 10.798, 10.333], [0.025, 1.514, 10.332], [-3.063, 7.719, 10.375], [0.071, 7.692, 10.358], [3.063, 4.594, 10.378], [-0.068, 4.62, 10.357], [1.638, 7.331, 11.386], [-1.635, 4.984, 11.385], [4.648, 7.442, 11.384], [-4.646, 4.87, 11.384], [4.64, 5.031, 11.433], [-4.638, 7.282, 11.432], [-1.439, 7.361, 11.409], [1.438, 4.951, 11.413], [-3.077, 9.232, 12.14], [-1.258, 2.319, 13.599], [1.268, 9.995, 13.6], [-1.081, 8.614, 13.666], [1.086, 3.697, 13.665], [2.379, 7.491, 13.701], [-2.365, 4.814, 13.7], [-3.696, 7.257, 13.808], [3.709, 5.049, 13.809], [0.003, 12.309, 13.952], [0.003, 6.153, 14.008], [-3.076, 9.233, 15.616], [-0.598, 4.208, 15.718], [0.606, 8.094, 15.714], [-3.075, 3.076, 15.658], [-4.24, 5.543, 15.785], [4.252, 6.767, 15.785], [-1.819, 6.773, 15.895], [0.616, 1.799, 15.914], [1.828, 5.532, 15.89], [-0.606, 10.506, 15.918], [-3.682, 7.397, 17.938], [1.261, 9.859, 17.912], [0.008, 6.147, 17.99], [-1.242, 2.458, 17.924], [3.689, 4.907, 17.93], [-1.213, 8.606, 17.938], [-2.439, 4.926, 17.926], [2.463, 7.384, 17.921], [1.22, 3.695, 17.943], [-6.151, 6.156, 17.988], [1.85, 5.525, 20.036], [0.614, 1.868, 20.042], [-0.608, 10.449, 20.038], [-1.833, 6.768, 20.04], [-3.065, 3.083, 20.017], [-3.074, 9.236, 20.126], [-4.3, 5.535, 20.118], [0.631, 7.995, 20.119], [-0.615, 4.31, 20.176], [4.317, 6.773, 20.115], [1.227, 3.727, 22.235], [-6.114, 6.137, 22.187], [-1.254, 8.628, 22.191], [-2.441, 4.889, 22.236], [2.47, 7.382, 22.195], [3.712, 4.959, 22.194], [-3.686, 7.383, 22.175], [1.232, 9.812, 22.195], [0.005, 6.156, 22.235], [-1.216, 2.453, 22.226]]}}], "notes_on_the_results": {"notes": ["the search could add or remove atoms at the chemical potentials given, as if from a reservoir, and the interface energy includes what that gained; had the two crystals been their only source, with pure elements left over, the same cells would give 2.42 J/m², or less if those elements reacted in turn"]}, "run_times": ["structure search with the learned potential PET-MAD (254 atoms): 1,278 s on 16 vCPUs (AMD EPYC).", "r²SCAN relaxation in our DFT code (254 atoms): 282 s on 16 vCPUs (AMD EPYC).", "r²SCAN single point in our DFT code (254 atoms): 383 s on 60 vCPUs (AMD EPYC)."]}